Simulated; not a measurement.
{"formula": "Na4FeIn3O8", "space_group": "R-3m", "property": "effective masses", "method": {"name": "r²SCAN+U without spin–orbit coupling or phonons, as the bare bands' conductivity masses, averaged over each edge's carriers at 300 K", "program": "The DFT code and BoltzTraP2 26.3.1", "known_error": "We have no test on magnets, whose masses depend strongly on the functional and the U."}, "notes": ["A carrier's mass is the harmonic mean over directions.", "The distance to the next band is the least at one k-point, among the states within 0.1 eV of the edge.", "The masses are averaged over magnetic domains.", "Spin–orbit coupling on its heavy atoms can change the masses markedly.", "The moments are held in their order, which a real crystal may have lost at 300 K. Another order, even of nearly the same energy, can halve or double a heavy mass.", "The calculated cell is nearly 8 copies of a smaller one. That folds the bands, so the next band can be the same one, brought from another wavevector.", "These masses can depend strongly on the U, and with the same U two codes differed by a quarter in one of our tests. Real carriers in such a crystal may hop as small polarons, which are left out.", "The remaining notes are on the crystal's structure and ground state.", "In our tests on oxides, the gap in r²SCAN with a U missed measured ones by 0.5 eV on average, and was about as often too wide as too narrow.", "r²SCAN+U can choose the wrong magnetic order, or give one to a crystal that really has none."], "structure": {"cell": {"a": 6.385, "c": 16.244}, "sites": [["Na", "3a", 0, 0, 0], ["Na", "9e", 0.5, 0, 0], ["Fe", "3b", 0, 0, 0.5], ["In", "9d", 0.5, 0, 0.5], ["O", "6c", 0, 0, 0.2384], ["O", "18h", 0.1599, 0.8401, 0.5699]], "relaxed_in": "r²SCAN+U (U = 2.5 eV on Fe)", "starting_structure": "a calculated one from the Alexandria database"}, "values": {"electron_mass_mₑ": 0.78, "electron_masses_by_direction_mₑ": {"in the ab plane": 0.65, "along c": 1.3}, "electron_density_of_states_mass_mₑ": 0.65, "effective_density_of_conduction_states_at_300_K_per_cm3": 1.3e+19, "distance_to_the_next_conduction_band_of_its_spin_eV": 0.15, "hole_mass_mₑ": 2.8, "hole_masses_by_direction_mₑ": {"in the ab plane": 2.0, "along c": 17}, "hole_density_of_states_mass_mₑ": 5.3, "effective_density_of_valence_states_at_300_K_per_cm3": 3e+20, "distance_to_the_next_valence_band_of_its_spin_eV": 0.06}, "ground_state": {"method": "r²SCAN+U", "program": "dft", "energy_above_hull_meV_per_atom": 19, "magnetic_order": "antiferromagnetic"}, "run_times": {"this_property": ["r²SCAN+U single point with band energies, 6 runs (32 atoms, 108 k-points, spin-polarised): from 27 s (bands at 5 k-points) to 3.5 min (bands at 320 k-points) on 16 vCPUs, summing to 11 min.", "BoltzTraP2, band interpolation and Boltzmann transport (32 atoms, 20 bands, 551 irreducible k-points): 31 s on 4 vCPUs (AMD EPYC).", "Together these used 2.9 vCPU-hours."]}}